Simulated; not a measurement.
{"material": "amorphous SiO₂/largely crystalline HfO₂ with an oxide layer of 75% Ag and 25% Be", "family": "dipole layers between amorphous silica and largely crystalline hafnia", "design": {"dopant": "Be", "codopant": "Ag", "share": 75}, "added_cations_1e14_per_cm2": {"Ag": 5.44, "Be": 1.81}, "method": "Learned potentials made this structure. NEP89 quenched the two films, and PET-MAD relaxed them, and then, with every mass set to 25 u, melted the middle of the stack at 5000 K, held it at 3200 K for 4.5 ps, cooled it to 1400 K in 9 ps and then to 100 K, and relaxed it. r²SCAN at 500 eV (PAW, Γ point, dipole correction) then relaxed it for up to 12 steps, towards 0.12 eV/Å. Atoms tagged 0 stayed where the potentials put them, and those tagged 2 moved as one body. The undoped stacks' and crystalline oxides' values were calculated beforehand in the DFT code, with the same PAW files. A threshold shift is the vacuum step of a blank, which is the same stack with a layer of HfO₂, less this stack's.", "check_against_measurements": "This method missed its check: for six elements, differences between mean shifts were 0.32 V off, where 0.25 was allowed and predicting no change gives 0.44. That supports a large change's direction, and not its size. The other quantities are unchecked. No measured shift was compared for Ag. No measured shift was compared for Be.", "limits": "There is no silicon channel, gate metal or fixed charge, and the layer was put at the interface by hand. The potentials have no explicit long-range electrostatics. PET-MAD's energies favour large dipoles more than r²SCAN's do, so it probably exaggerates differences between layers. The slab's free faces can set its gap. The melt's height is fixed by an assumed volume for each oxide, which the added thickness mostly repeats.", "note": "This is one small glass. Its step scatters from glass to glass by 0.6 to 1.2 V, depending on the layer, so only the mean of many is a prediction. A state's shares are as the DFT code divides it among the atoms, and another division would give other shares.", "zero_of_the_shifts": "The blank only adds HfO₂ to HfO₂, which should shift nothing, yet its vacuum step lies 0.26 ± 0.05 V from that of the stack with no layer, for an unknown cause. So the zero of these shifts is unsure by about that much, and those from the blank were mostly more negative than the measured ones.", "threshold_shift_of_all_cells_V": {"mean": -0.872, "standard_error": 0.078, "cells": 122, "mean_from_the_stack_with_no_layer": -0.612}, "r2SCAN": {"vacuum_step_hafnia_less_silica_eV": -0.502, "slab_gap_eV": 2.737, "highest_filled_state_shares": {"O": 0.42, "Si": 0.0, "Hf": 0.03, "Ag": 0.55, "Be": 0.0}, "lowest_empty_state_shares": {"O": 0.46, "Si": 0.02, "Hf": 0.11, "Ag": 0.4, "Be": 0.0}, "threshold_shift_V": -1.274, "largest_force_left_eV_per_angstrom": 0.083, "dopants": {"Ag": {"effective_coordination_number": 3.25, "oxygen_bond_angstrom": 2.324, "share_of_its_oxygens_on_Si": 0.5, "share_of_its_oxygens_on_Hf": 0.65}, "Be": {"effective_coordination_number": 3.82, "oxygen_bond_angstrom": 1.634, "share_of_its_oxygens_on_Si": 0.5, "share_of_its_oxygens_on_Hf": 0.88}}, "Si_O_Si_bridges": 39, "oxygens_on_one_Si": 18, "O_O_bonds": 0}, "structure_from_the_learned_potentials": {"cell_angstrom": [10.5, 10.5, 29.0], "elements": "O O Si O Si Si Si O O O O Si O O O O O O O Si O Si O Si O Si Si O O Si O Si O O O O O Si O O Si O Si Si O O Si O O O O Si Si O O O Si O Si O O O O O O O O Si O Si Si O O O O O Hf O O Hf Hf Hf O O Hf O O O O O Hf O O Hf Hf Hf Hf O O O O O Hf O Hf O O O Hf O O O O O O O Hf Hf Hf Hf Hf O Hf Hf O O O O O O Hf O O Hf O O O Hf O O Hf O O O Ag O Be Ag Ag O O Ag O Be Ag Ag O", "tags": "1010111001001001011010101001001001000011101110100000010011100111011000101121211111112112222112121211112112212112222211111121211111112111122111111111111111111", "positions_angstrom": [[3.52, 1.26, 10.177], [4.858, 1.587, 7.832], [5.046, 6.883, 9.724], [4.294, 5.002, 6.91], [1.156, 5.971, 13.804], [3.552, 0.511, 11.619], [6.006, 9.09, 11.619], [9.667, 4.363, 6.315], [8.791, 8.791, 8.458], [2.06, 4.629, 13.93], [9.619, 6.216, 7.978], [8.195, 3.984, 6.936], [4.687, 5.849, 10.919], [8.882, 0.385, 5.364], [7.023, 5.058, 6.579], [9.262, 3.091, 10.751], [2.601, 3.229, 6.099], [3.075, 1.435, 12.876], [6.683, 3.978, 10.645], [2.325, 1.642, 6.2], [8.553, 0.302, 16.375], [7.65, 1.052, 6.209], [7.562, 9.452, 11.512], [9.894, 7.629, 8.714], [1.804, 10.069, 17.598], [5.708, 5.776, 7.167], [1.197, 8.036, 6.439], [9.331, 6.62, 17.247], [0.794, 8.129, 8.036], [0.125, 5.529, 6.884], [5.647, 8.262, 10.275], [8.999, 10.402, 8.464], [2.305, 1.253, 7.803], [5.831, 8.137, 12.898], [0.942, 1.291, 5.457], [7.701, 0.554, 7.761], [5.988, 5.991, 8.755], [3.509, 1.893, 8.71], [0.448, 5.986, 12.317], [8.531, 1.178, 12.222], [5.608, 4.679, 11.695], [0.524, 9.231, 5.586], [8.505, 10.092, 12.67], [3.392, 7.36, 17.461], [10.471, 5.906, 14.982], [8.339, 3.732, 8.532], [9.862, 7.221, 15.817], [3.242, 3.494, 8.719], [4.696, 9.592, 7.276], [5.389, 7.23, 6.506], [7.774, 2.646, 6.156], [4.857, 0.524, 6.574], [4.173, 8.086, 7.183], [8.812, 5.531, 10.537], [3.883, 7.493, 8.677], [3.593, 0.827, 5.591], [8.216, 4.11, 10.105], [5.09, 10.44, 11.758], [9.645, 6.539, 11.502], [1.544, 5.079, 7.544], [6.196, 0.616, 5.676], [9.365, 0.542, 9.884], [7.447, 5.536, 15.435], [10.245, 7.528, 10.302], [0.556, 6.672, 5.818], [0.596, 1.508, 11.741], [1.92, 7.368, 14.122], [10.387, 0.167, 5.944], [2.803, 8.039, 6.322], [2.924, 4.26, 7.314], [9.644, 1.589, 11.103], [10.269, 0.291, 7.554], [5.095, 2.672, 20.246], [8.25, 0.899, 20.833], [6.018, 4.436, 21.813], [10.237, 0.933, 14.62], [1.743, 6.182, 22.79], [4.948, 6.184, 20.405], [6.424, 5.334, 12.905], [1.522, 5.806, 19.097], [6.995, 9.52, 15.975], [1.067, 0.209, 13.227], [3.304, 8.455, 16.279], [8.405, 8.18, 20.783], [9.428, 0.933, 22.567], [4.657, 3.514, 12.283], [1.974, 10.116, 14.998], [6.017, 0.935, 21.82], [8.214, 2.683, 22.914], [3.073, 7.934, 22.751], [6.906, 6.188, 21.194], [4.797, 6.555, 17.551], [2.162, 6.294, 17.297], [1.744, 9.679, 22.793], [4.046, 7.944, 20.896], [6.907, 2.684, 21.195], [1.643, 2.449, 18.916], [8.212, 6.178, 22.91], [0.404, 7.531, 19.485], [0.603, 1.952, 17.205], [0.413, 4.186, 18.974], [2.998, 4.319, 19.112], [9.43, 4.434, 22.555], [2.478, 9.804, 11.807], [6.786, 3.709, 15.658], [3.069, 0.931, 22.741], [10.492, 2.676, 21.851], [6.756, 4.249, 17.573], [6.907, 9.685, 21.198], [8.321, 4.314, 20.835], [2.491, 6.168, 20.919], [8.212, 9.679, 22.92], [10.491, 6.181, 21.854], [10.491, 9.679, 21.863], [6.016, 7.935, 21.822], [0.704, 4.429, 23.627], [4.025, 4.407, 20.914], [4.069, 0.96, 20.899], [7.176, 6.908, 13.91], [6.707, 6.486, 17.229], [0.086, 0.101, 16.516], [0.446, 8.403, 16.018], [9.429, 7.934, 22.563], [8.988, 7.901, 18.824], [3.071, 4.435, 22.739], [5.374, 0.078, 16.283], [0.919, 0.915, 19.844], [2.606, 9.66, 20.939], [3.085, 8.006, 18.976], [3.098, 2.023, 15.565], [3.436, 3.175, 13.983], [5.061, 9.703, 20.253], [0.703, 0.934, 23.636], [3.423, 0.35, 16.553], [9.867, 9.643, 18.368], [10.021, 9.548, 12.678], [8.62, 7.921, 15.084], [1.742, 2.68, 22.788], [0.702, 7.928, 23.635], [7.331, 8.492, 17.711], [1.206, 9.506, 19.347], [4.954, 3.832, 15.062], [3.406, 1.408, 18.429], [2.637, 2.625, 20.953], [2.067, 8.376, 10.23], [6.136, 7.718, 15.526], [1.936, 8.497, 15.361], [8.789, 4.11, 18.488], [3.888, 7.651, 13.491], [7.9, 2.394, 14.795], [7.443, 6.413, 19.21], [6.472, 2.117, 12.881], [8.61, 7.137, 12.535], [8.64, 1.03, 14.914], [10.483, 3.766, 16.104], [4.54, 3.403, 17.649], [7.698, 10.238, 14.073]]}, "structure_after_r2SCAN": {"cell_angstrom": [10.5, 10.5, 29.0], "elements": "O O Si O Si Si Si O O O O Si O O O O O O O Si O Si O Si O Si Si O O Si O Si O O O O O Si O O Si O Si Si O O Si O O O O Si Si O O O Si O Si O O O O O O O O Si O Si Si O O O O O Hf O O Hf Hf Hf O O Hf O O O O O Hf O O Hf Hf Hf Hf O O O O O Hf O Hf O O O Hf O O O O O O O Hf Hf Hf Hf Hf O Hf Hf O O O O O O Hf O O Hf O O O Hf O O Hf O O O Ag O Be Ag Ag O O Ag O Be Ag Ag O", "tags": "1010111001001001011010101001001001000011101110100000010011100111011000101121211111112112222112121211112112212112222211111121211111112111122111111111111111111", "positions_angstrom": [[3.51, 1.238, 10.166], [4.858, 1.587, 7.832], [5.021, 6.85, 9.724], [4.294, 5.002, 6.91], [1.107, 5.876, 13.759], [3.518, 0.463, 11.598], [5.981, 9.049, 11.618], [9.667, 4.363, 6.315], [8.791, 8.791, 8.458], [2.003, 4.532, 13.885], [9.619, 6.216, 7.978], [8.195, 3.984, 6.936], [4.624, 5.789, 10.877], [8.882, 0.385, 5.364], [7.023, 5.058, 6.579], [9.187, 3.067, 10.793], [2.601, 3.229, 6.099], [3.044, 1.368, 12.86], [6.618, 3.929, 10.587], [2.325, 1.642, 6.2], [8.508, 0.175, 16.372], [7.65, 1.052, 6.209], [7.531, 9.42, 11.477], [9.894, 7.629, 8.714], [1.765, 9.915, 17.57], [5.708, 5.776, 7.167], [1.197, 8.036, 6.439], [9.29, 6.465, 17.204], [0.794, 8.129, 8.036], [0.125, 5.529, 6.884], [5.629, 8.215, 10.282], [8.999, 10.402, 8.464], [2.305, 1.253, 7.803], [5.803, 8.099, 12.898], [0.942, 1.291, 5.457], [7.701, 0.554, 7.761], [5.988, 5.991, 8.755], [3.509, 1.893, 8.71], [0.394, 5.898, 12.277], [8.493, 1.115, 12.233], [5.549, 4.616, 11.649], [0.524, 9.231, 5.586], [8.481, 10.021, 12.652], [3.344, 7.189, 17.393], [10.423, 5.795, 14.928], [8.339, 3.732, 8.532], [9.824, 7.091, 15.788], [3.242, 3.494, 8.719], [4.696, 9.592, 7.276], [5.389, 7.23, 6.506], [7.774, 2.646, 6.156], [4.857, 0.524, 6.574], [4.173, 8.086, 7.183], [8.746, 5.514, 10.524], [3.883, 7.493, 8.677], [3.593, 0.827, 5.591], [8.166, 4.083, 10.105], [5.052, 10.388, 11.746], [9.604, 6.504, 11.484], [1.544, 5.079, 7.544], [6.196, 0.616, 5.676], [9.352, 0.546, 9.882], [7.41, 5.416, 15.369], [10.227, 7.494, 10.296], [0.556, 6.672, 5.818], [0.553, 1.495, 11.769], [1.882, 7.266, 14.067], [10.387, 0.167, 5.944], [2.803, 8.039, 6.322], [2.924, 4.26, 7.314], [9.6, 1.569, 11.13], [10.269, 0.291, 7.554], [5.042, 2.476, 20.201], [8.192, 0.706, 20.783], [5.963, 4.24, 21.762], [10.179, 0.807, 14.612], [1.689, 5.986, 22.739], [4.905, 5.988, 20.359], [6.384, 5.289, 12.832], [1.504, 5.64, 19.035], [6.954, 9.403, 15.986], [1.029, 0.151, 13.217], [3.254, 8.308, 16.233], [8.352, 7.985, 20.742], [9.374, 0.738, 22.516], [4.604, 3.451, 12.243], [1.944, 9.991, 14.96], [5.962, 0.74, 21.769], [8.16, 2.487, 22.863], [3.018, 7.738, 22.7], [6.851, 5.992, 21.144], [4.756, 6.405, 17.482], [2.122, 6.115, 17.216], [1.689, 9.484, 22.742], [3.993, 7.743, 20.853], [6.852, 2.489, 21.144], [1.599, 2.285, 18.895], [8.158, 5.982, 22.859], [0.364, 7.35, 19.448], [0.585, 1.8, 17.168], [0.375, 4.034, 18.938], [2.964, 4.142, 19.062], [9.376, 4.238, 22.504], [2.434, 9.764, 11.755], [6.743, 3.601, 15.608], [3.014, 0.736, 22.69], [10.437, 2.48, 21.8], [6.705, 4.128, 17.514], [6.852, 9.49, 21.147], [8.26, 4.119, 20.785], [2.448, 5.982, 20.874], [8.157, 9.484, 22.87], [10.436, 5.985, 21.803], [10.436, 9.484, 21.812], [5.961, 7.74, 21.771], [0.649, 4.233, 23.576], [3.977, 4.216, 20.874], [4.019, 0.764, 20.855], [7.14, 6.826, 13.879], [6.666, 6.352, 17.18], [0.032, -0.041, 16.508], [0.412, 8.27, 15.988], [9.374, 7.738, 22.512], [8.955, 7.721, 18.793], [3.016, 4.24, 22.688], [5.326, -0.045, 16.292], [0.876, 0.742, 19.814], [2.555, 9.46, 20.892], [3.037, 7.797, 18.92], [3.077, 1.906, 15.513], [3.398, 3.104, 13.961], [5.005, 9.509, 20.204], [0.648, 0.738, 23.586], [3.37, 0.225, 16.515], [9.825, 9.47, 18.338], [10.006, 9.495, 12.618], [8.576, 7.81, 15.084], [1.688, 2.485, 22.737], [0.647, 7.732, 23.584], [7.29, 8.349, 17.696], [1.161, 9.339, 19.308], [4.918, 3.777, 15.003], [3.36, 1.255, 18.392], [2.588, 2.44, 20.908], [2.072, 8.326, 10.207], [6.101, 7.614, 15.488], [1.889, 8.378, 15.321], [8.742, 3.942, 18.425], [3.864, 7.591, 13.493], [7.817, 2.239, 14.781], [7.401, 6.241, 19.162], [6.419, 2.033, 12.874], [8.582, 7.124, 12.517], [8.585, 0.896, 14.915], [10.525, 3.652, 16.067], [4.531, 3.226, 17.608], [7.671, 10.117, 14.056]]}, "run_times": ["melt and quench of 2 cells with the learned potential PET-MAD, 64 runs (157 atoms): 2,013 to 5,368 s each on 4 vCPUs (AMD EPYC, Intel Xeon).", "r²SCAN relaxation, 124 runs (157 atoms): 107 to 749 s each on 16 vCPUs (AMD EPYC, Intel Xeon).", "HSE06 single point, 4 runs (157 atoms): 592 to 692 s each on 16 vCPUs (AMD EPYC)."]}